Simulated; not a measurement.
{"formula": "MnPd3Al2", "space_group": "P4/mmm", "property": "orbital make-up of the electronic states", "method": {"name": "r²SCAN, with Löwdin's projections of the states", "program": "our DFT code", "known_error": "In our tests on 61 crystals, our DFT code and VASP agreed within 0.05 eV on a centre and 1 point on a share nine times in ten, but another choice of orbitals often changes a share by 10 to 60% of itself, and typically moves a centre by 0.1 eV, or by 0.3 for an early metal's d and 0.7 for a metal's p."}, "notes": ["Our DFT code projects the states on free atoms' orbitals, made orthogonal by Löwdin's method, and our own script averages over energy, so counts and shares are approximate.", "A shell's centre is the mean energy of the middle 80% of its filled states, over all its element's atoms, and its marks are the means around their 10% and 90% points. Its count includes its share of the bonds, so a formally empty shell has one too.", "Energies are from the Fermi level, and states are counted down to −12 eV, or −17 for Al 3p. A shell may have gaps between its marks, so its centre is a mean and needn't be a level. Weight in a distant band can pull a mark far out, and the centre too.", "Densities of states are of both spins, and are converged to about 5%, except beside narrow peaks and in dips. Those at the Fermi level are averaged over about 0.1 eV, so beside a steep edge they take in its tail.", "The rest of the states lies in shells that aren't named, such as most elements' outer s, or in no orbital, as between the atoms. Most metals' empty p shells aren't projected on, so their neighbours' counts and shares take in part of that weight.", "The remaining notes are on the crystal's structure and ground state.", "r²SCAN can give a metal moments that are too large, or that the real one lacks, and can choose the wrong order."], "values": {"filled_shells": {"Mn 3d": {"electrons_per_atom": 5.4, "centre_eV": -3.69, "lower_mark_eV": -5.2, "upper_mark_eV": -2.0}, "Pd 4d": {"electrons_per_atom": 9.4, "centre_eV": -3.98, "lower_mark_eV": -5.8, "upper_mark_eV": -2.2}, "Al 3p": {"electrons_per_atom": 2.2, "centre_eV": -4.28, "lower_mark_eV": -7.9, "upper_mark_eV": -0.7}}, "states_at_the_fermi_level_per_eV_per_atom": 0.34, "mean_states_per_eV_per_atom_in_ranges_from_the_fermi_level": {"−1.5 to 0 eV": 0.34, "−0.3 to 0 eV": 0.32, "0 to 0.3 eV": 0.36, "0 to 1.5 eV": 0.44}, "shares_at_the_fermi_level_percent": {"Pd 4d": 30, "Al 3p": 27, "Mn 3d": 11, "the rest": 32}, "states_at_the_fermi_level_per_eV_per_atom_of_its_element": {"Mn 3d": 0.22, "Pd 4d": 0.2, "Al 3p": 0.28}}, "structure": {"cell": {"a": 2.997, "c": 9.672}, "sites": [["Mn", "1a", 0, 0, 0], ["Pd", "1d", 0.5, 0.5, 0.5], ["Pd", "2h", 0.5, 0.5, 0.1831], ["Al", "2g", 0, 0, 0.3369]], "relaxed_in": "r²SCAN", "starting_structure": "a calculated one from the Alexandria database"}, "ground_state": {"method": "r²SCAN", "program": "our DFT code", "energy_above_hull_meV_per_atom": 18, "magnetic_order": "antiferromagnetic"}, "notes_on_the_results": {"notes": ["Within 1.5 eV of the Fermi level the density of states, per eV and atom and averaged over about 0.1 eV, is highest (0.61) at +1.30 eV. Within 1.5 eV of the Fermi level it is lowest (0.24) at −1.30 eV."]}, "run_times": {"this_property": ["Our DFT code, r²SCAN single point with density of states (12 atoms, 9×9×9 k-mesh, 16×16×16 k-mesh for the density of states, spin-polarised): 41 s on 16 vCPUs (AMD EPYC)."]}}